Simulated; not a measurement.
{"formula": "SrSn(PO4)2", "space_group": "C2/m", "property": "spin–orbit splittings at the band edges", "method": {"name": "r²SCAN with spin–orbit coupling", "program": "dft", "known_error": "In our tests on 11 semiconductors with no atom heavier than tellurium, r²SCAN's split-off energies were typically 5% under the measured ones (in Carrier and Wei, arXiv:cond-mat/0403409), while its gaps are usually too narrow, and its spin splittings have had only one test against measurement (Sakano et al., arXiv:1205.3005)."}, "notes": ["The bands, and so the gap, were made self-consistent with spin–orbit coupling, with no atom moved.", "The crystal has an inversion, which with time reversal keeps every level twofold, so no band's spins are split.", "Coordinates of k are in the reciprocal axes of the conventional cell.", "The remaining notes are on the crystal's structure and ground state.", "The gap in r²SCAN is typically 20 to 30% too narrow, by our tests."], "values": {"r²SCAN_gap_without_the_coupling_eV": 4.61, "r²SCAN_gap_with_the_coupling_eV": 4.62, "valence_top_at": "zone-boundary point k = (1, 0, 0)", "conduction_bottom_at": "Γ", "valence_spin_splitting_meV": 0, "valence_spin_splitting_coefficient_α_eV_Å": 0, "conduction_spin_splitting_meV": 0, "conduction_spin_splitting_coefficient_α_eV_Å": 0}, "measured": ["Measured on SrSn(PO4)2 (phase not stated): optical gap 3.76 eV (UV absorption edge, UV-Vis absorption)."], "structure": {"cell": {"a": 8.074, "b": 5.26, "c": 7.539, "beta": 93.51}, "sites": [["Sr", "2a", 0, 0, 0], ["Sn", "2c", 0, 0, 0.5], ["P", "4i", 0.3685, 0, 0.7183], ["O", "4i", 0.2453, 0, 0.5559], ["O", "4i", 0.2996, 0, 0.8993], ["O", "8j", 0.0204, 0.2591, 0.2977]], "relaxed_in": "r²SCAN", "starting_structure": "a calculated one from the Open Quantum Materials Database"}, "ground_state": {"method": "r²SCAN", "program": "dft", "energy_above_hull_meV_per_atom": 0, "magnetic_order": "none"}, "notes_on_the_results": {"notes": ["Without the coupling, neither edge is a threefold level that lies clear of the other bands, so no split-off energy is given."]}, "run_times": {"this_property": ["r²SCAN+SOC single point with band energies (12 atoms, 63 k-points, with a search for the band edges over many further k-points): 14 s on 16 vCPUs (AMD EPYC)."]}}